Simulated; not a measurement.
{"formula": "Na3LaY2Se6", "space_group": "C2/m", "property": "band gap", "method": {"name": "HSE06, without phonons or spin–orbit coupling, but for the values that name the coupling", "program": "dft", "known_error": "In our tests on 150 semiconductors to which it gave 1 to 4 eV, HSE06 missed the measured gap by 0.3 eV on average, and was up to about 1 eV too narrow in ionic ones."}, "notes": ["The change that spin–orbit coupling makes to the gap is from HSE06 made self-consistent with it.", "In our tests on 16 gaps under 4 eV, HSE06 with the coupling was 0.2 eV narrower than measured on average, and it can be 1 eV narrower in an ionic crystal.", "Coordinates of k are in the reciprocal axes of the conventional cell."], "values": {"band_gap_eV": 2.77, "gap_type": "indirect", "valence_top_at": "Γ", "conduction_bottom_at": "zone-boundary point k = (0, 1, 0)", "least_direct_gap_eV": 3.12, "least_direct_gap_at": "zone-boundary point k = (0.5, 0.5, −0.5)", "band_gap_with_spin_orbit_eV": 2.62, "least_direct_gap_with_spin_orbit_eV": 3.1}, "structure": {"cell": {"a": 7.263, "b": 12.58, "c": 7.279, "beta": 109.47}, "sites": [["Na", "2a", 0, 0, 0], ["Na", "4g", 0, 0.3349, 0], ["La", "2d", 0, 0.5, 0.5], ["Y", "4h", 0, 0.1669, 0.5], ["Se", "4i", 0.2337, 0, 0.7366], ["Se", "8j", 0.2514, 0.3274, 0.7357]], "relaxed_in": "r²SCAN+rVV10", "starting_structure": "a calculated one from the Alexandria database"}, "ground_state": {"method": "r²SCAN+rVV10", "program": "dft", "energy_above_hull_meV_per_atom": 6, "band_gap_eV": 2.34, "magnetic_order": "none"}, "run_times": {"this_property": ["HSE06 single point with band energies, 2 runs (12 atoms): 23 s (18 k-points, bands at 4 k-points) and 31 s (36 k-points, bands at 3 k-points) on 16 vCPUs (Intel Xeon).", "r²SCAN+SOC single point with band energies (12 atoms, 3×3×3 k-mesh, with a search for the band edges over many further k-points): 8 s on 16 vCPUs (AMD EPYC).", "HSE06+SOC single point with band energies (12 atoms, 18 k-points, bands at 2 k-points): 2.0 min on 32 vCPUs (Intel Xeon).", "r²SCAN single point, 2 runs (12 atoms): 15 s (36 k-points) and 34 s (5×5×5 k-mesh) on 4 vCPUs (Intel Xeon).", "r²SCAN single point with band energies (12 atoms, 36 k-points, bands at 79 k-points): 15 s on 16 vCPUs (Intel Xeon).", "r²SCAN single point with band energies, 2 runs (12 atoms, 36 k-points): 23 s (bands at 8 k-points) and 32 s (bands at 34 k-points) on 4 vCPUs (Intel Xeon).", "Together these used 93 vCPU-minutes."]}}